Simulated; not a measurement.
{"formula": "ScZrIn2", "space_group": "Pmmm", "property": "magnetic ordering temperature, exchange couplings and magnons", "method": {"name": "r²SCAN linear response, with a classical Monte Carlo", "program": "The DFT code and UppASD 6.0.2"}, "notes": ["The spins are turned slightly, with all the electrons free to relax, and the energy is mapped on E = −Σ J e·e over pairs of unit vectors, so a positive J favours parallel spins.", "The Curie–Weiss temperature is much rougher than an ordering temperature, and can have the wrong sign where couplings compete.", "A coupling's neighbours are the number of such pairs that an atom of its first site has, on average.", "The remaining notes are on the crystal's structure and ground state.", "r²SCAN can give a metal moments that are too large, or that the real one lacks, and can choose the wrong order."], "caution": "Some of these results are doubtful; see the notes after them.", "values": {"neel_temperature_K": 107, "mean_field_temperature_K": 233, "curie_weiss_temperature_K": 208, "model_keeps_the_order": true, "magnon_bandwidth_meV": 343, "fastest_magnon_speed_km_per_s": 14, "mean_spins_with_what_they_induce_μB": {"Sc": 0.82}, "chief_couplings": [{"pair": "Sc–Sc", "distance_Å": 3.16, "neighbours": 2, "spins": "parallel", "J_meV": 18.6}, {"pair": "Sc–Sc", "distance_Å": 4.4, "neighbours": 2, "spins": "half opposed", "J_meV": 2.0}, {"pair": "Sc–Sc", "distance_Å": 5.42, "neighbours": 4, "spins": "half opposed", "J_meV": -1.8}, {"pair": "Sc–Sc", "distance_Å": 6.31, "neighbours": 2, "spins": "parallel", "J_meV": 3.4}, {"pair": "Sc–Sc", "distance_Å": 6.36, "neighbours": 2, "spins": "parallel", "J_meV": 17.9}, {"pair": "Sc–Sc", "distance_Å": 7.1, "neighbours": 4, "spins": "parallel", "J_meV": -4.1}, {"pair": "Sc–Sc", "distance_Å": 13.1, "neighbours": 4, "spins": "parallel", "J_meV": -2.0}]}, "structure": {"cell": {"a": 3.157, "b": 4.402, "c": 6.359}, "sites": [["Sc", "1a", 0, 0, 0], ["Zr", "1c", 0, 0, 0.5], ["In", "2t", 0.5, 0.5, 0.2491]], "relaxed_in": "r²SCAN", "starting_structure": "a calculated one from the Alexandria database"}, "ground_state": {"method": "r²SCAN", "program": "dft", "energy_above_hull_meV_per_atom": 11, "magnetic_order": "antiferromagnetic", "kind_of_order_is_decided_in_this_method": false}, "notes_on_the_results": {"notes": ["In this calculation it is a metal. The moment on Zr (0.32 μB) counts as induced, and not as a spin. Induced moments are by Hirshfeld's partitioning.", "All of one atom's couplings add up to: Sc +60.8 meV. In such a sum each counts as positive where it favours this order. The model fades them out between 12 and 24 Å, and each sum is of the faded ones, though the chief couplings are given whole. In the model, parallel spins lie 3.2 meV per spin above this order, with the structure held.", "This order isn't quite stable in the model, but cooling it in UppASD finds nothing that is lower by a thousandth of its energy.", "Moments this small change their size as they turn, which the model leaves out, so the temperatures may be wrong by a factor of two or more. Couplings that oppose this order cancel 41% of those that favour it. The Monte Carlo's figure is sensitive to errors in that share.", "The magnons are from linear spin-wave theory without anisotropy. The long waves' speed in the slowest direction couldn't be settled. The higher magnons would be broadened by the electrons' spin flips. The model holds these small moments at a fixed size, so its magnons may be far off.", "The response is on a k-mesh of 256 points, with a smearing of 0.1 eV.", "A metal's distant couplings converge slowly. In our test on 142 metals of up to 16 atoms, by the force theorem, a k-mesh 1.5 times as fine, with the couplings faded out by 36 Å, changed the mean-field temperature by a median 1%. It changed those stiffnesses and magnon speeds that we would give as values by a median 3%, and one in ten by over 14%, and it reversed the order's stability against small turns in 9 of the metals.", "The remaining notes are on the crystal's structure and ground state.", "Another structure of this formula, one from Alexandria in space group P4/mmm, lies 9 meV per atom below the crystal.", "The magnetic order is undecided, since the lowest states are too close to rank with confidence."]}, "run_times": {"this_property": ["r²SCAN single point (16 atoms, 56 k-points, spin-polarised, light settings): 16 s on 4 vCPUs (AMD EPYC).", "r²SCAN single point with exchange couplings (16 atoms, 256 k-points, spin-polarised): 20 min on 60 vCPUs (Intel Xeon).", "UppASD, classical Heisenberg Monte Carlo temperature scan with the model's ground state and spin waves (4 spins and 1,332 couplings per cell, supercells of some thousands of spins): 9.9 min on 2 vCPUs (AMD EPYC).", "Together these used 20 vCPU-hours."]}}